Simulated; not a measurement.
{"formula": "Ca2LaFe2GaO8", "space_group": "Pm", "property": "altermagnetism and spin splitting", "method": {"name": "r²SCAN+U (U = 2.5 eV on Fe)", "program": "dft", "known_error": "Its classing of a given order agreed with a second analysis for all 137 antiferromagnets in our tests, so it is as sure as the calculated order and structure."}, "notes": ["The remaining notes are on the crystal's structure and ground state.", "In our tests on oxides, the gap in r²SCAN with a U missed measured ones by 0.5 eV on average, and was about as often too wide as too narrow.", "r²SCAN+U can choose the wrong magnetic order, or give one to a crystal that really has none."], "values": {"is_altermagnet": false, "largest_spin_moment_within_a_sphere_μB": 3.92}, "structure": {"cell": {"a": 5.479, "b": 11.224, "c": 5.566, "beta": 90.05}, "sites": [["Ca", "2c", 0, 0.3144, 0], ["Ca", "2c", 0.5004, 0.3147, 0.455], ["La", "1a", 0.0538, 0, 0.9831], ["La", "1a", 0.5524, 0, 0.4699], ["Fe", "1b", 0.4763, 0.5, 0.9132], ["Fe", "1b", 0.9761, 0.5, 0.5423], ["Fe", "2c", 0.03, 0.177, 0.4871], ["Ga", "2c", 0.5304, 0.1757, 0.9699], ["O", "1a", 0.0254, 0, 0.5451], ["O", "1a", 0.5231, 0, 0.9033], ["O", "1b", 0.1323, 0.5, 0.8503], ["O", "1b", 0.6317, 0.5, 0.6048], ["O", "2c", 0.063, 0.3574, 0.4005], ["O", "2c", 0.2563, 0.2006, 0.7576], ["O", "2c", 0.3053, 0.1497, 0.2449], ["O", "2c", 0.5632, 0.3563, 0.0548], ["O", "2c", 0.7522, 0.2001, 0.7021], ["O", "2c", 0.801, 0.1494, 0.2027]], "relaxed_in": "r²SCAN+U (U = 2.5 eV on Fe)", "starting_structure": "a calculated one from the Materials Project"}, "ground_state": {"method": "r²SCAN+U", "program": "dft", "energy_above_hull_meV_per_atom": 23, "magnetic_order": "antiferromagnetic"}, "notes_on_the_results": {"notes": ["In the calculated order, spins are opposed in all of the Fe1–Fe2 pairs at 3.43 Å and in all of the Fe2–Fe3 pairs at 3.65 Å. An element's sites are numbered as they come in the structure. The real crystal's pattern can be another.", "It isn't an altermagnet, since a translation takes one spin's atoms to the other's, which makes the two spins' bands the same at every k-point. None of the orders that were searched is one."]}}